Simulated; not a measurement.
{"formula": "ZnPtF5", "space_group": "C2/c", "property": "refractive index and optical absorption", "method": {"name": "r²SCAN by independent particles, moved to HSE06's gap, without excitons, local fields, phonons or spin–orbit coupling", "program": "dft", "known_error": "We have no test on magnets, and in our tests on 54 other crystals with direct gaps over 1.2 eV, it missed the refractive index measured below the gap by 3% on average."}, "notes": ["Spin–orbit coupling, which is left out, may change the gap and this spectrum.", "The onsets share the error of HSE06's gap. In our one test on a magnet of a 4d or 5d metal HSE06's gap was about 2 eV wider than the measured one, and in 44 magnetic insulators of 3d metals it missed by 0.7 eV on average.", "Coordinates of k are in the reciprocal axes of the conventional cell.", "The remaining notes are on the crystal's structure and ground state.", "With spin–orbit coupling a gap in r²SCAN is usually too narrow, so it needn't be nearer the real one than the gap without.", "The magnetic orders were compared without spin–orbit coupling, which is strong on Pt, and can change which is lowest.", "r²SCAN can choose the wrong magnetic order, or give one to a crystal that really has none."], "caution": "Some of these results are doubtful; see the notes after them.", "values": {"refractive_index_at_long_wavelengths": 1.91, "electronic_permittivity": 3.81, "refractive_index_at_589_nm": 2.14, "refractive_index_at_589_nm_by_polarisation": {"at 34° from c": 1.66, "along b": 1.66, "at 56° from a": 3.08}, "birefringence_at_long_wavelengths": 0.822, "birefringence_at_589_nm": 1.423, "abbe_number": 3.3, "onset_of_direct_absorption_at_1_per_μm_eV": 2.9, "onset_above_band_gap_eV": 0.0, "onset_of_direct_absorption_at_10_per_μm_eV": 2.9, "direct_absorption_at_589_nm_per_μm": 0, "efficiency_of_an_ideal_solar_cell_0.5_μm_thick_by_direct_absorption_percent": 5.8}, "structure": {"cell": {"a": 8.155, "b": 6.484, "c": 8.12, "beta": 112.82}, "sites": [["Zn", "4e", 0, 0.1015, 0.25], ["Pt", "4c", 0.25, 0.25, 0], ["F", "4e", 0, 0.7879, 0.25], ["F", "8f", 0.1172, 0.302, 0.1535], ["F", "8f", 0.1896, 0.0454, 0.4908]], "relaxed_in": "r²SCAN", "starting_structure": "a calculated one from the Alexandria database"}, "ground_state": {"method": "r²SCAN", "program": "dft", "energy_above_hull_meV_per_atom": 133, "magnetic_order": "antiferromagnetic"}, "notes_on_the_results": {"notes": ["Every transition is moved up by 1.52 eV, which makes the least direct gap 2.90 eV, as in HSE06. That is also its band gap.", "The transition across r²SCAN's least direct gap, at a point near k = (0.75, 0.37, −0.26), is weak: its Kane energy 2|p|²/m is 1.00 eV, as a mean over polarisations. The first transition at that point whose mean Kane energy is 1 eV or more lies 0.04 eV higher. But absorption is strong just above that gap, so the transition across the least direct gap doesn't describe the edge.", "Some polarisation reaches 1 per μm at 2.90 eV, and at 4.16 eV all of them do, a spread of 1.25 eV. The first polarisation lies at 56° from a and the last along b, 90° apart.", "Up to 10 eV, the mean ε₂, smoothed by 0.1 eV, has peaks of 15 at 3.0 eV, 0.54 at 5.7 eV and 2.8 at 8.3 eV.", "The mean indices, the absorption, its onsets and the efficiency are from n and k averaged over the three principal polarisations, whose permittivities are the eigenvalues of the complex tensor. The electronic permittivity is the mean of those eigenvalues in the static limit, and so needn't be the mean index squared.", "Sunlight (AM1.5G) offers 2.4 mA/cm² above the band gap of 2.90 eV, of which a film 500 nm thick on a mirror, with no reflection at its front, absorbs 2.4. With only the radiative loss of a perfect absorber with that gap, a film's efficiency would be 5.8%. That is as uncertain as the absorption near the edge.", "The shift exceeds the gap that it corrects, so the strength of the absorption near the edge is uncertain. Where that absorption is strong, the index is uncertain too, even at long wavelengths. In a magnet one shift for all transitions is crude, and those within an ion's own shell, which colour many such crystals, are missing. If p, d or f levels of Pt form a band edge, spin–orbit coupling mixes them, which can brighten a weak or forbidden transition, though not one that parity forbids, and can shrink the spread between polarisations.", "The remaining notes are on the crystal's structure and ground state.", "Another structure of this formula, one built by analogy with a form of ZnNiF₅, in space group P-1, lies 34 meV per atom below the crystal.", "Without a U, the gap in r²SCAN of a compound with moments on an open d shell can be several times too narrow."]}, "run_times": {"this_property": ["HSE06 single point with band energies (14 atoms, 45 k-points, bands at 9 k-points, spin-polarised): 39 s on 16 vCPUs (AMD EPYC).", "r²SCAN single point with independent-particle optics (14 atoms, 192 k-points, 118 bands, k·p interpolation between the k-points, spin-polarised): 77 s on 16 vCPUs (AMD EPYC).", "r²SCAN single point with independent-particle optics (14 atoms, 192 k-points, 1 k-point for the optics, 29 empty bands, spin-polarised): 34 s on 16 vCPUs (AMD EPYC).", "Together these used 40 vCPU-minutes."]}}